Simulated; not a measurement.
{"formula": "TiMo2Si6", "space_group": "C222", "property": "plasma frequency and Fermi velocity", "method": {"name": "r²SCAN", "program": "The DFT code and BoltzTraP2 26.3.1", "known_error": "In our tests on 28 metals, its plasma frequencies missed the measured ones by 13% in the median and were mostly too high, most of all in the magnets Fe and FeSn, at 1.7 and 2.6 times the measured."}, "notes": ["BoltzTraP2 interpolated the bands from 727 irreducible k-points. The sums over the Fermi surface are at 300 K, without spin–orbit coupling. The plasma frequency is Drude's, unscreened. All electrons are taken to have one mean free path λ, which isn't calculated. Correlations that make electrons heavier are left out."], "values": {"plasma_frequency_eV": 2.09, "rms_fermi_velocity_1e5_m_per_s": 2.58, "resistivity_times_mean_free_path_1e-16_ohm_m2": 33.9, "lowest_plasma_frequency_eV": 1.73, "highest_plasma_frequency_eV": 2.48, "resistivity_times_mean_free_path_along_best_axis_1e-16_ohm_m2": 28.6, "resistivity_times_mean_free_path_along_worst_axis_1e-16_ohm_m2": 37.8}, "structure": {"cell": {"a": 4.678, "b": 8.051, "c": 6.455}, "sites": [["Ti", "2a", 0, 0, 0], ["Mo", "4k", 0.25, 0.25, 0.6683], ["Si", "4g", 0, 0.3433, 0], ["Si", "8l", 0.2427, 0.4174, 0.3315]], "relaxed_in": "r²SCAN", "starting_structure": "a calculated one from the Materials Project"}, "ground_state": {"method": "r²SCAN", "program": "dft", "energy_above_hull_meV_per_atom": 26, "magnetic_order": "none"}, "notes_on_the_results": {"notes": ["The plasma frequency is 2.48 eV along c, 1.99 along b and 1.73 along a, with a root mean square of 2.09. On their own k-mesh, these sums have 0.34 states per eV and atom at the Fermi level.", "The resistivity times λ is 28.6 × 10⁻¹⁶ Ω m² along c, 37.1 along b and 37.8 along a, with a harmonic mean of 33.9."]}, "run_times": {"this_property": ["r²SCAN single point with band energies (9 atoms, 360 k-points, bands at 111 k-points): 19 s on 4 vCPUs (AMD EPYC).", "r²SCAN single point with band energies, 4 runs (9 atoms, 360 k-points): from 12 s (bands at 285 k-points) to 17 s (bands at 320 k-points) on 16 vCPUs (AMD EPYC), summing to 58 s.", "BoltzTraP2, band interpolation and Boltzmann transport, 3 runs (9 atoms, 3 bands): from 3 s (111 irreducible k-points) to 6 s (727 irreducible k-points) on 4 vCPUs (Intel Xeon), summing to 12 s.", "Together these used 18 vCPU-minutes."]}}